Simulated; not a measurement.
{"formula": "Na2BiScO4", "space_group": "P2/m", "property": "refractive index and optical absorption", "method": {"name": "r²SCAN with spin–orbit coupling, by independent particles, with the shift that would give HSE06's gap without the coupling, and without excitons, local fields or phonons", "program": "dft", "known_error": "In our tests it missed 15 measured gaps of compounds of Tl, Pb or Bi by 0.4 eV on average, mostly too low, and eight refractive indices were 4% too high."}, "notes": ["Each transition is smeared by 0.1 eV, which limits how well an onset is placed.", "The remaining notes are on the crystal's structure and ground state.", "With spin–orbit coupling a gap in r²SCAN is usually too narrow, so it needn't be nearer the real one than the gap without."], "structure": {"cell": {"a": 5.861, "b": 3.317, "c": 5.823, "beta": 109.51}, "sites": [["Na", "1a", 0, 0, 0], ["Na", "1e", 0.5, 0.5, 0], ["Bi", "1f", 0, 0.5, 0.5], ["Sc", "1g", 0.5, 0, 0.5], ["O", "2m", 0.2716, 0, 0.7214], ["O", "2n", 0.2839, 0.5, 0.2908]], "relaxed_in": "r²SCAN", "starting_structure": "a calculated one from the Alexandria database"}, "values": {"refractive_index_at_long_wavelengths": 2.15, "electronic_permittivity": 4.64, "refractive_index_at_589_nm": 2.26, "refractive_index_at_589_nm_by_polarisation": {"perpendicular to the ab plane": 2.12, "along b": 2.28, "along a": 2.37}, "birefringence_at_long_wavelengths": 0.225, "birefringence_at_589_nm": 0.249, "abbe_number": 13, "onset_of_direct_absorption_at_1_per_μm_eV": 3.08, "onset_above_band_gap_eV": 0.23, "onset_of_direct_absorption_at_10_per_μm_eV": 3.62, "direct_absorption_at_589_nm_per_μm": 0, "efficiency_of_an_ideal_solar_cell_0.5_μm_thick_by_direct_absorption_percent": 3.2}, "ground_state": {"method": "r²SCAN", "program": "dft", "energy_above_hull_meV_per_atom": 95, "magnetic_order": "none"}, "notes_on_the_results": {"notes": ["Every transition is moved up by 0.68 eV, which without the coupling would make the least direct gap 3.43 eV, as in HSE06. The coupling narrows r²SCAN's least direct gap by 0.35 eV, to 2.40 eV, which the shift makes 3.08 eV. It narrows r²SCAN's band gap by 0.32 eV, and the same change turns the 3.17 eV in HSE06 into 2.85 eV.", "Some polarisation reaches 1 per μm at 3.08 eV, and at 3.23 eV all of them do, a spread of 0.15 eV. The first polarisation lies nearly perpendicular to the bc plane and the last along b, 90° apart.", "Up to 10 eV, the mean ε₂, smoothed by 0.1 eV, has peaks of 3.3 at 4.0 eV, 7.9 at 5.5 eV, 6.0 at 6.8 eV and 4.4 at 9.1 eV.", "Sunlight (AM1.5G) offers 2.8 mA/cm² above the band gap of 2.85 eV, of which a film 500 nm thick on a mirror, with no reflection at its front, absorbs 1.4 by direct transitions. With only the radiative loss of a perfect absorber with that gap, a film's efficiency would be 3.2%.", "Without the coupling, by the same functional and shift, absorption would reach 1 per μm at 3.51 eV, which is 0.34 eV above its band gap of 3.17 eV; the spread between polarisations would be 0.38 eV; the index at 589 nm would be 2.19; the Abbe number would be 18.7; a film's efficiency would be 1.1%.", "The remaining notes are on the crystal's structure and ground state.", "Without spin–orbit coupling, a wide gap in r²SCAN of an oxide of Bi is typically within about 10% of the measured edge of absorption."]}, "run_times": {"this_property": ["r²SCAN single point (8 atoms, 80 k-points): 5 s on 4 vCPUs (Intel Xeon).", "HSE06 single point with band energies (8 atoms, 80 k-points, bands at 3 k-points): 12 s on 16 vCPUs (Intel Xeon).", "r²SCAN+SOC single point with band energies (8 atoms, 80 k-points, with a search for the band edges over many further k-points): 6 s on 16 vCPUs (Intel Xeon).", "r²SCAN+SOC single point with independent-particle optics (8 atoms, 252 k-points, 6,804-point k-mesh for the optics, 126 bands): 7.2 min on 16 vCPUs (Intel Xeon).", "r²SCAN single point with independent-particle optics (8 atoms, 252 k-points, 6,804-point k-mesh for the optics, 63 bands): 2.1 min on 16 vCPUs (Intel Xeon).", "r²SCAN single point with independent-particle optics (8 atoms, 144 k-points, 72-point k-mesh for the optics, 63 bands, k·p interpolation between the k-points): 35 s on 4 vCPUs (Intel Xeon).", "Together these used 2.6 vCPU-hours."]}}